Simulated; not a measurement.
{"formula": "FeP3", "space_group": "P-1", "property": "orbital make-up of the electronic states", "method": {"name": "r²SCAN, with Löwdin's projections of the states", "program": "our DFT code", "known_error": "In our tests on 61 crystals, our DFT code and VASP agreed within 0.05 eV on a centre and 1 point on a share nine times in ten, but another choice of orbitals often changes a share by 10 to 60% of itself, and typically moves a centre by 0.1 eV, or by 0.3 for an early metal's d and 0.7 for a metal's p."}, "notes": ["Our DFT code projects the states on free atoms' orbitals, made orthogonal by Löwdin's method, and our own script averages over energy, so counts and shares are approximate.", "A shell's centre is the mean energy of the middle 80% of its filled states, over all its element's atoms, and its marks are the means around their 10% and 90% points. Its count includes its share of the bonds, so a formally empty shell has one too.", "Energies are from the valence-band top, and states are counted down to −12 eV, or −17 for P 3p. A shell may have gaps between its marks, so its centre is a mean and needn't be a level. Weight in a distant band can pull a mark far out, and the centre too.", "The shares of the highest filled and the lowest empty state are means over any states that are degenerate with them. Those within 0.3 eV can differ, since a flatter band nearby can outweigh that state.", "The rest of the states lies in shells that aren't named, such as most elements' outer s, or in no orbital, as between the atoms. Most metals' empty p shells aren't projected on, so their neighbours' counts and shares take in part of that weight.", "The remaining notes are on the crystal's structure and ground state.", "r²SCAN puts the magnetic metals Cr, Fe and Co too low in energy beside many of their compounds, so one that has been made can seem unstable, most of all where that element is among its competing phases."], "values": {"filled_shells": {"Fe 3d": {"electrons_per_atom": 7.1, "centre_eV": -1.73, "lower_mark_eV": -4.3, "upper_mark_eV": -0.5}, "P 3p": {"electrons_per_atom": 3.4, "centre_eV": -4.47, "lower_mark_eV": -10.2, "upper_mark_eV": -1.4}}, "shares_within_0.3_eV_of_the_valence_band_top_percent": {"Fe 3d": 77, "P 3p": 18, "the rest": 5}, "shares_within_0.3_eV_of_the_conduction_band_bottom_percent": {"Fe 3d": 59, "P 3p": 31, "the rest": 10}, "shares_of_the_highest_filled_state_percent": {"Fe 3d": 82, "P 3p": 15, "the rest": 3}, "shares_of_the_lowest_empty_state_percent": {"Fe 3d": 64, "P 3p": 24, "the rest": 11}}, "structure": {"cell": {"a": 5.659, "b": 5.735, "c": 7.854, "alpha": 111.43, "beta": 97.2, "gamma": 106.74}, "sites": [["Fe", "2i", 0.2236, 0.0878, 0.4576], ["Fe", "2i", 0.2737, 0.803, 0.8716], ["P", "2i", 0.1482, 0.3711, 0.1554], ["P", "2i", 0.1708, 0.0615, 0.7262], ["P", "2i", 0.1893, 0.5059, 0.5648], ["P", "2i", 0.3027, 0.4795, 0.9427], ["P", "2i", 0.3312, 0.0897, 0.1783], ["P", "2i", 0.3539, 0.7395, 0.4163]], "relaxed_in": "r²SCAN", "starting_structure": "a guess, made by putting other elements into another crystal's structure, and relaxing or resizing it with learned potentials"}, "ground_state": {"method": "r²SCAN", "program": "our DFT code", "energy_above_hull_meV_per_atom": 28, "magnetic_order": "none"}, "notes_on_the_results": {"notes": ["The remaining notes are on the crystal's structure and ground state.", "At its size, the gap in r²SCAN is typically 20 to 40% too narrow, by our tests, and can be under half the real one."]}, "run_times": {"this_property": ["Our DFT code, r²SCAN single point with density of states (16 atoms, 144 k-points, 968-point k-mesh for the density of states): 62 s on 16 vCPUs (AMD EPYC)."]}}